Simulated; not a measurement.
{"formula": "CsTl2Sb", "space_group": "Cmcm", "property": "relaxed structure and formation energy", "method": {"name": "r²SCAN+rVV10", "program": "dft"}, "notes": ["A learned potential took the relaxation's first steps, and DFT finished it. No distortion of lower symmetry was looked for, except any that an order of spins or orbitals brings, so the crystal may be unstable against one.", "The values with spin–orbit coupling rest on a further run, with no atom moved. All the others leave it out.", "The hull is built from a list of measured and predicted phases of these elements, in the same method. Most of those were relaxed by a learned potential and then loosely by DFT, which in a few left the potential's cell as it was.", "Without spin–orbit coupling, which lowers free atoms of Tl, Pb, Bi and Po, the cohesive energy is too high.", "The states at the Fermi level are averaged over about 0.1 eV.", "The formation energy is relative to bcc Cs, hcp Tl and rhombohedral Sb."], "structure": {"cell": {"a": 4.821, "b": 14.235, "c": 8.635}, "sites": [["Cs", "4c", 0, 0.0528, 0.25], ["Tl", "8f", 0, 0.3594, 0.0548], ["Sb", "4c", 0, 0.7692, 0.25]], "relaxed_in": "r²SCAN+rVV10", "before_relaxation": {"source": "a guess, made by putting other elements into another crystal's structure, and relaxing or resizing it with learned potentials", "space_group": "Cmcm", "cell": {"a": 4.708, "b": 14.58, "c": 8.904}, "sites": [["Cs", "4c", 0, 0.0497, 0.25], ["Tl", "8f", 0, 0.354, 0.0529], ["Sb", "4c", 0, 0.7683, 0.25]]}}, "values": {"formation_energy_eV_per_atom": -0.319, "energy_above_hull_meV_per_atom": 0, "cohesive_energy_eV_per_atom": 2.39, "band_gap_eV": 0.0, "states_at_fermi_level_per_eV_per_atom": 0.11, "unenhanced_sommerfeld_coefficient_mJ_per_K2_per_mol_of_atoms": 0.26, "density_g_per_cm3": 7.44, "volume_Å3_per_atom": 37.04, "magnetic_order": "none", "formation_energy_with_spin_orbit_eV_per_atom": -0.314, "band_gap_with_spin_orbit_eV": 0.0, "states_at_fermi_level_with_spin_orbit_per_eV_per_atom": 0.14, "dimensions_of_bonding": 3, "is_polar": false, "nearest_neighbours_Å": {"Tl–Sb": 3.21, "Cs–Tl": 3.78}, "neighbours": {"Cs": "8 Tl (4 at 3.78 and 4 at 4.03 Å), 3 Sb (2 at 3.91 and 1 at 4.04 Å) and 2 Cs at 4.57 Å", "Tl": "3 Sb at 3.21 Å, 1 Tl at 3.37 Å and 4 Cs (2 at 3.78 and 2 at 4.03 Å)", "Sb": "6 Tl at 3.21 Å and 3 Cs (2 at 3.91 and 1 at 4.04 Å)"}, "lowest_mixture_of_other_formulas": [{"formula": "CsTlSb", "space_group": "C2/m", "share_of_atoms": 0.75, "formation_energy_eV_per_atom": -0.421, "structure_is_by_analogy": true}, {"formula": "Tl", "share_of_atoms": 0.25}], "energy_above_that_mixture_meV_per_atom": -4}, "notes_on_the_results": {"notes": ["Learned potentials relaxed some other structures of this formula and put them higher, and DFT didn't calculate them, so one may still be lower. The nearest are in space groups Pmmn and Fm-3m, and are estimated to lie about 10 and 105 meV per atom higher.", "The relaxed crystal is itself among the listed phases, one built by analogy with a form of KTl₂Sb.", "No moments survive from a start with parallel spins.", "It has no gap, as the valence and conduction bands overlap, by at least 0.49 eV.", "With spin–orbit coupling it has no gap, as the valence and conduction bands overlap by at least 0.44 eV. Without it there is none, as they overlap by at least 0.49 eV. The two overlaps come from different k-points, so a change in them needn't all be the coupling's."], "on_the_method": {"known_error": "On compounds with a large volume per atom in our tests, it missed measured formation enthalpies by 0.06 eV per atom and volumes by 1.7% on average. Its competing phases and elements may have used any of our builds. Put on one zero, their energies agreed within 0.13 meV per atom in nine of ten, but about one magnetic run in fifty ended in another state."}}, "run_times": {"relaxation_and_ground_state": ["The learned potential PET-MAD, first guess at the structure, which DFT may not use (8 atoms): 18 s on 4 vCPUs (AMD EPYC).", "r²SCAN+rVV10 single point, 3 runs (8 atoms): from 11 s (120 k-points, light settings) to 18 s (120 k-points, spin-polarised, light settings) on 4 vCPUs (Intel Xeon), summing to 41 s.", "r²SCAN+rVV10 relaxation, 2 runs (8 atoms): 9 s (144 k-points, 7 steps) and 21 s (300 k-points, 6 steps) on 16 vCPUs (Intel Xeon).", "r²SCAN+rVV10 single point with band energies, 2 runs (8 atoms, 144 k-points): 18 s (bands at 166 k-points) and 23 s (bands at 447 k-points) on 16 vCPUs (Intel Xeon).", "r²SCAN+rVV10 single point with band energies, 2 runs (8 atoms, 144 k-points): 16 s (bands at 10 k-points) and 19 s (bands at 17 k-points) on 4 vCPUs (Intel Xeon).", "r²SCAN+rVV10 single point with density of states (8 atoms, 72 k-points, 576-point k-mesh for the density of states): 11 s on 16 vCPUs (Intel Xeon).", "r²SCAN+rVV10+SOC single point with density of states (8 atoms, 72 k-points, 576-point k-mesh for the density of states): 28 s on 16 vCPUs (Intel Xeon).", "r²SCAN+rVV10+SOC single point with band energies (8 atoms, 72 k-points, bands at 13 k-points): 14 s on 16 vCPUs (Intel Xeon).", "Together these used 39 vCPU-minutes."]}}